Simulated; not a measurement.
{"formula": "V4Rh5Sb5", "space_group": "I-4", "property": "magnetic ground state among collinear orders", "method": {"name": "r²SCAN", "program": "dft", "known_error": "On insulators without a U in our tests, it told rightly whether a magnet has a net moment or is an antiferromagnet in 124 of 135, missed measured ordered moments by 0.4 μB on average, and gave an order to 9 of 22 that really have none. Its competing phases and elements may have used any of our builds. Put on one zero, their energies agreed within 0.13 meV per atom in nine of ten, but about one magnetic run in fifty ended in another state."}, "notes": ["The values leave out spin–orbit coupling."], "caution": "Some of these results are doubtful; see the notes after them.", "values": {"magnetic_order": "none", "kind_of_order_is_decided_in_this_method": true, "net_moment_μB_per_formula_unit": 0.0}, "structure": {"cell": {"a": 9.46, "c": 6.021}, "sites": [["V", "8g", 0.0984, 0.2001, 0.2566], ["Rh", "2a", 0, 0, 0], ["Rh", "8g", 0.1078, 0.7155, 0.4729], ["Sb", "2c", 0, 0.5, 0.25], ["Sb", "8g", 0.0868, 0.2163, 0.7618]], "relaxed_in": "r²SCAN", "starting_structure": "a calculated one from the Open Quantum Materials Database"}, "ground_state": {"method": "r²SCAN", "program": "dft", "energy_above_hull_meV_per_atom": 0}, "notes_on_the_results": {"notes": ["No moments survive from a start with parallel spins.", "Without spin–orbit coupling, a narrow gap in r²SCAN of a compound of Sb, Te, Hg or Tl can be too wide as well as too narrow."]}}